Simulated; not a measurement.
{"formula": "Sc2RhGa3", "space_group": "Fmmm", "property": "Bader charges", "method": {"name": "r²SCAN, with Bader's analysis of the density", "program": "our DFT code", "known_error": "In our tests on over 100 crystals, our DFT code's and VASP's mean charges of an element differed by 0.01 e in the median, and by about 0.3 e at most, in perchlorates, where our DFT code's match a calculation with all the electrons."}, "notes": ["Sites are numbered by element in the order of the structure's list, and are given only where an element's atoms differ by 0.05 e or more.", "A Bader charge is not an oxidation state: in a salt it's usually smaller, and in an alloy it also counts how the atoms share the space.", "Our own script averages the atoms' charges, and gives any maximum of the density on a bond between two like atoms of a non-metal or metalloid to those atoms.", "Electrons between the atoms, as in an electride, count as an atom's unless the density has a maximum there."], "structure": {"cell": {"a": 6.326, "b": 8.696, "c": 14.945}, "sites": [["Sc", "8f", 0.25, 0.25, 0.25], ["Sc", "8g", 0.2426, 0, 0], ["Rh", "8i", 0, 0, 0.1637], ["Ga", "8i", 0, 0, 0.3312], ["Ga", "16m", 0, 0.2494, 0.0839]], "relaxed_in": "r²SCAN", "starting_structure": "a calculated one from the Alexandria database"}, "values": {"mean_charges_e": {"Sc": 1.54, "Rh": -1.42, "Ga": -0.55}, "charges_of_unlike_sites_e": {"Ga1": -0.48, "Ga2": -0.59}, "mean_basin_volumes_Å3": {"Sc": 11.2, "Rh": 23.2, "Ga": 19.0}}, "ground_state": {"method": "r²SCAN", "program": "our DFT code", "energy_above_hull_meV_per_atom": 62, "magnetic_order": "none"}, "notes_on_the_results": {"notes": ["The remaining notes are on the crystal's structure and ground state.", "Another structure of this formula, one from OQMD in space group P6_3/mmc, lies 26 meV per atom below the crystal."]}, "run_times": {"this_property": ["Our DFT code, r²SCAN single point with Bader charges (12 atoms, 504 k-points): 14 s on 16 vCPUs (AMD EPYC)."]}}